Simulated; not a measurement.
{"formula": "TaOBrCl2", "space_group": "C2/m", "property": "relaxed structure and formation energy", "method": {"name": "r²SCAN+rVV10", "program": "dft", "known_error": "On crystals of molecules or chains in our tests, it missed measured formation enthalpies by 0.07 eV per atom and volumes by 3% on average. Its competing phases and elements may have used any of our builds. Put on one zero, their energies agreed within 0.13 meV per atom in nine of ten, but about one magnetic run in fifty ended in another state."}, "notes": ["A learned potential took the relaxation's first steps, and DFT finished it. No distortion of lower symmetry was looked for, except any that an order of spins or orbitals brings, so the crystal may be unstable against one.", "The values with spin–orbit coupling rest on a further run, with no atom moved. All the others leave it out.", "The hull is built from a list of measured and predicted phases of these elements, in the same method. Most of those were relaxed by a learned potential and then loosely by DFT, which in a few left the potential's cell as it was.", "In our tests the cohesive energies of 22 transition metals missed by 0.4 eV per atom on average, and a compound carries its elements' errors in proportion.", "A label such as Cl1 counts that element's sites, in the structure's order.", "The formation energy is relative to bcc Ta, O₂ molecules, solid Br₂ and Cl₂ molecules.", "The gap of a halide in r²SCAN+rVV10 is typically 25 to 35% too narrow, by our tests."], "structure": {"cell": {"a": 12.993, "b": 3.799, "c": 11.258, "beta": 121.16}, "sites": [["Ta", "4i", 0.127, 0, 0.1947], ["O", "4i", 0.3869, 0, 0.8275], ["Br", "4i", 0.3438, 0, 0.3011], ["Cl", "4i", 0.1022, 0, 0.9549], ["Cl", "4i", 0.1135, 0, 0.3884]], "relaxed_in": "r²SCAN+rVV10", "before_relaxation": {"source": "a calculated one from the Open Quantum Materials Database", "space_group": "C2/m", "cell": {"a": 13.997, "b": 3.845, "c": 11.773, "beta": 121.49}, "sites": [["Ta", "4i", 0.12, 0, 0.1905], ["O", "4i", 0.3902, 0, 0.827], ["Br", "4i", 0.3228, 0, 0.2887], ["Cl", "4i", 0.0931, 0, 0.9574], ["Cl", "4i", 0.1072, 0, 0.3761]]}}, "values": {"formation_energy_eV_per_atom": -1.939, "energy_above_hull_meV_per_atom": 0, "cohesive_energy_eV_per_atom": 5.0, "band_gap_eV": 3.07, "gap_is_direct": true, "least_direct_gap_eV": 3.07, "density_g_per_cm3": 4.86, "volume_Å3_per_atom": 23.78, "magnetic_order": "none", "formation_energy_with_spin_orbit_eV_per_atom": -1.936, "band_gap_with_spin_orbit_eV": 2.98, "least_direct_gap_with_spin_orbit_eV": 2.98, "dimensions_of_bonding": 1, "is_polar": false, "nearest_neighbours_Å": {"Ta–O": 1.91, "Ta–Cl": 2.28, "Ta–Br": 2.42}, "neighbours": {"Ta": "2 O at 1.91 Å (167° apart), 3 Cl (1 at 2.28 and 2 at 2.55 Å) and 1 Br at 2.42 Å [TaO₂Cl₃Br octahedron, uneven bonds, angles 81 to 100°]", "O": "2 Ta at 1.91 Å (167° apart)", "Br": "1 Ta at 2.42 Å", "Cl1": "2 Ta at 2.55 Å (99° apart)", "Cl2": "1 Ta at 2.28 Å"}, "shortest_distances_of_other_pairs_Å": {"Ta–Ta": 3.8}, "lowest_mixture_of_other_formulas": [{"formula": "TaOCl3", "space_group": "P4_2/mnm", "share_of_atoms": 0.5, "formation_energy_eV_per_atom": -2.084, "structure_is_from": "the Materials Project"}, {"formula": "TaOBr2Cl", "space_group": "C2/m", "share_of_atoms": 0.5, "formation_energy_eV_per_atom": -1.794, "structure_is_from": "OQMD"}], "energy_above_that_mixture_meV_per_atom": 0}, "notes_on_the_results": {"notes": ["Through its 2 O, 1 Br and 3 Cl, Ta shares an edge with 1 Ta, and corners with 2 Ta (Ta–O–Ta 167°).", "The strongest bonds, judged by their lengths, form chains, and the shortest contact between those is Cl–Cl at 3.64 Å.", "Another structure of this formula, one from OQMD in space group C2/m too, lies 2 meV per atom below the crystal, which counts as a tie, and has nearly the same volume.", "No moments survive from a start with parallel spins.", "The band gap is direct, at Γ."]}, "run_times": {"relaxation_and_ground_state": ["The learned potential PET-MAD, first guess at the structure, which DFT may not use (10 atoms): 16 s on 4 vCPUs (Intel Xeon).", "r²SCAN+rVV10 single point, 2 runs (10 atoms, 36 k-points): 7 s and 13 s (spin-polarised) on 4 vCPUs (Intel Xeon).", "r²SCAN+rVV10 relaxation, 2 runs (10 atoms): 8 s (160 k-points, 2 steps) and 9 s (36 k-points, 9 steps) on 16 vCPUs (AMD EPYC).", "r²SCAN+rVV10 single point with band energies (10 atoms, 36 k-points, bands at 98 k-points): 5 s on 16 vCPUs (AMD EPYC).", "r²SCAN+rVV10 single point with band energies (10 atoms, 36 k-points, bands at 20 k-points): 9 s on 4 vCPUs (Intel Xeon).", "r²SCAN+rVV10+SOC single point with band energies (10 atoms, 36 k-points, bands at 10 k-points): 6 s on 16 vCPUs (AMD EPYC).", "Together these used 10 vCPU-minutes."]}}